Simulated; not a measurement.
{"formula": "YAgSnS3", "space_group": "Pnma", "property": "spin–orbit splittings at the band edges", "method": {"name": "r²SCAN with spin–orbit coupling", "program": "dft", "known_error": "In our tests on 11 semiconductors with no atom heavier than tellurium, r²SCAN's split-off energies were typically 5% under the measured ones (in Carrier and Wei, arXiv:cond-mat/0403409), while its gaps are usually too narrow, and its spin splittings have had only one test against measurement (Sakano et al., arXiv:1205.3005)."}, "notes": ["The bands, and so the gap, were made self-consistent with spin–orbit coupling, with no atom moved.", "The crystal has an inversion, which with time reversal keeps every level twofold, so no band's spins are split.", "Coordinates of k are in the reciprocal axes of the conventional cell.", "The remaining notes are on the crystal's structure and ground state.", "r²SCAN puts Cu's and Ag's filled d levels too high, so such a compound's gap is typically 0.6 to 1.1 eV too narrow, and can close."], "values": {"r²SCAN_gap_without_the_coupling_eV": 1.86, "r²SCAN_gap_with_the_coupling_eV": 1.83, "valence_top_at": "Γ", "conduction_bottom_at": "near k = (0.29, 0.08, 0)", "valence_spin_splitting_meV": 0, "valence_spin_splitting_coefficient_α_eV_Å": 0, "conduction_spin_splitting_meV": 0, "conduction_spin_splitting_coefficient_α_eV_Å": 0}, "structure": {"cell": {"a": 12.974, "b": 4.033, "c": 11.08}, "sites": [["Ag", "4c", 0.0289, 0.25, 0.0852], ["Y", "4c", 0.4917, 0.25, 0.8426], ["Sn", "4c", 0.2595, 0.25, 0.462], ["S", "4c", 0.1061, 0.25, 0.8686], ["S", "4c", 0.1387, 0.25, 0.2737], ["S", "4c", 0.3883, 0.25, 0.0577]], "relaxed_in": "r²SCAN", "starting_structure": "a calculated one from the Open Quantum Materials Database"}, "ground_state": {"method": "r²SCAN", "program": "dft", "energy_above_hull_meV_per_atom": 60, "magnetic_order": "none"}, "notes_on_the_results": {"notes": ["Without the coupling, neither edge is a threefold level that lies clear of the other bands, so no split-off energy is given."]}, "run_times": {"this_property": ["r²SCAN+SOC single point with band energies (24 atoms, 20 k-points, with a search for the band edges over many further k-points): 17 s on 16 vCPUs (AMD EPYC)."]}}